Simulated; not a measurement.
{"material": "amorphous Ge₂₂Te₄₃S₃₅", "family": "infrared chalcogenide glasses", "design": {"base": "Te", "second": "Ge", "second_percent": 22, "third": "S", "third_percent": 35, "fourth": null, "fourth_percent": 0}, "nominal_atomic_percent": {"Ge": 22.0, "S": 35.0, "Te": 43.0}, "method": "One cell of this glass, which learned potentials quenched from the melt and DFT then relaxed. One cell's values scatter about the glass's. The melts were cooled under a load, which was chosen to bring six trial glasses near their measured densities. So fast a quench leaves more disorder than a real glass has, and the composition may really crystallise or unmix. VASP then calculated the cells in r²SCAN+rVV10 at one k-point, without spin. A cell counts as relaxed if no force is over 0.15 eV/Å. A learned potential proposes how the ions follow a strain or a field, and directions in which it slides are pinned. That can leave one cell's modulus a fifth too high. The moduli are Voigt's averages, an upper bound. Neighbours are counted within 0.4 Å of the sum of their covalent radii but not across four-membered rings, and their means are over the atoms. The mean bond length averages each kind of bond's median. The formation energy is from the elements' crystals and molecules, whose runs had their own cutoff and k-meshes, with no correction. The electrons' responses are plain r²SCAN's. The spectrum is of independent electrons on a finer mesh, with the empty bands raised by HSE06's shift. Tauc's line is fitted where α is 100,000 to 400,000 per cm. The index is at 1550 nm, from that spectrum alone. The index leaves out the defects' absorption, below the Tauc gap or under 0.25 eV in r²SCAN. A nearly gapless cell's index can be a fifth from the others'.", "check_against_measurements": {"summary": "Against measurements on chalcogenide films and glasses, this method's mean error, and its root-mean-square error in a change, were: density 3% low and 4% (32 cases, and 1 with no value); Young's modulus 14% low and 20% (32 cases); index 7% high and 11% (18 cases); dielectric constant κ 4% high and 24% (8 cases, and 2 with no value); Tauc gap 22% low and 29% (27 cases). Over amorphous materials of all sorts, they were 1% high and 2% for 50 bond lengths, and 1% high and 13% for 53 coordination numbers. Between like materials the Tauc gap did no better than predicting no change. There were too few cases to judge dielectric constant κ. No formation energy or thermal conductivity was compared.", "properties": {"density": {"bar": "met", "least_change_taken_as_resolved": "10%"}, "Young's modulus": {"bar": "missed, with an error in a change of 20%, against a bar of 13% and 44% for predicting no change", "least_change_taken_as_resolved": "22%"}, "refractive index": {"bar": "missed, with an error in a change of 11%, against a bar of 3.5% and 22% for predicting no change", "least_change_taken_as_resolved": "13%"}, "mean bond length": {"bar": "missed, with an error in a change of 2.7% among films, against a bar of 2% and 22% for predicting no change", "least_change_taken_as_resolved": "4%"}, "mean coordination number": {"bar": "missed, with an error in a change of 13% (15% among films), against a bar of 10% and 69% for predicting no change", "least_change_taken_as_resolved": "17%"}}, "failed": {"Tauc gap, between like materials": "an error in a change of 29%, against a bar of 9% and 24% for predicting no change"}}, "caution": "Some of these results are doubtful; see the notes after them.", "atoms_in_the_cell": {"Ge": 22, "S": 35, "Te": 43}, "density_g_per_cm3": 4.329, "youngs_modulus_gpa": 20.958, "mean_coordination": 2.5, "mean_bond_length_angstrom": 2.464, "formation_energy_ev_per_atom": -0.101, "bulk_modulus_gpa": 15.978, "shear_modulus_gpa": 8.178, "failures": [], "structure_from_the_learned_potential": {"cubic_cell_side_angstrom": 14.587, "positions_angstrom": {"Ge": [[6.525, 14.545, 8.616], [11.646, 3.407, 14.283], [2.892, 9.497, 13.461], [4.358, 3.645, 2.829], [1.727, 7.789, 6.977], [9.408, 1.068, 1.036], [12.456, 14.48, 14.343], [9.433, 1.816, 8.061], [4.281, 14.304, 5.502], [2.781, 12.602, 12.167], [0.086, 11.501, 13.94], [12.83, 9.61, 1.66], [1.951, 7.717, 10.686], [6.991, 1.04, 10.836], [9.625, 1.274, 4.678], [2.274, 4.812, 8.918], [4.704, 6.478, 0.199], [6.582, 0.954, 3.079], [4.556, 5.596, 11.497], [1.11, 2.757, 3.116], [3.66, 0.77, 12.451], [2.198, 2.389, 0.467]], "S": [[9.641, 2.463, 13.915], [1.102, 4.142, 1.324], [1.225, 8.235, 12.732], [2.877, 3.132, 4.436], [1.477, 0.879, 1.973], [3.514, 13.707, 13.963], [3.853, 10.694, 11.818], [4.024, 3.973, 10.04], [3.184, 6.162, 7.37], [5.548, 1.931, 12.345], [10.627, 13.786, 0.872], [13.215, 1.918, 0.278], [4.387, 2.623, 0.85], [0.617, 12.129, 11.882], [14.236, 7.171, 6.342], [9.215, 2.933, 6.125], [3.386, 5.357, 13.376], [4.616, 14.536, 3.274], [2.026, 14.22, 5.44], [7.246, 0.511, 0.982], [6.39, 3.135, 3.62], [1.909, 10.769, 0.453], [0.873, 5.804, 10.336], [2.861, 8.82, 5.39], [4.178, 7.613, 10.602], [8.673, 14.302, 7.914], [4.746, 8.689, 14.373], [12.978, 10.058, 14.015], [7.876, 14.506, 4.555], [9.949, 2.363, 2.779], [3.268, 14.14, 10.615], [1.897, 2.106, 12.872], [14.21, 13.293, 0.601], [11.444, 0.134, 5.387], [13.863, 2.744, 4.325]], "Te": [[11.087, 6.786, 14.185], [11.936, 1.837, 8.926], [6.6, 11.725, 1.941], [11.728, 5.052, 1.707], [11.143, 8.843, 8.214], [12.079, 8.38, 10.729], [7.807, 9.509, 5.413], [1.081, 10.337, 4.564], [0.441, 8.147, 2.318], [14.418, 6.163, 4.149], [8.588, 10.44, 8.592], [8.095, 3.155, 9.828], [10.486, 7.484, 4.316], [12.394, 0.026, 11.807], [13.152, 11.831, 3.072], [5.76, 11.992, 8.573], [12.014, 4.873, 12.211], [7.839, 8.384, 10.354], [9.588, 11.597, 5.104], [1.666, 12.253, 6.826], [13.086, 4.095, 7.768], [8.759, 14.166, 11.951], [10.158, 6.202, 7.416], [6.84, 12.196, 12.229], [10.276, 8.928, 1.849], [3.987, 6.221, 2.662], [9.68, 9.004, 12.261], [1.013, 2.888, 7.75], [11.855, 11.936, 11.292], [5.376, 11.963, 5.812], [13.076, 0.444, 3.681], [5.084, 1.562, 7.143], [7.198, 5.833, 0.138], [14.088, 13.862, 7.986], [7.133, 5.587, 11.974], [6.616, 9.172, 2.885], [6.37, 6.382, 5.082], [12.17, 10.467, 5.27], [8.648, 5.577, 3.612], [1.094, 9.423, 8.929], [11.902, 12.309, 8.543], [8.164, 10.994, 14.299], [7.449, 6.252, 7.694]]}}, "structure_relaxed_by_dft": {"cubic_cell_side_angstrom": 14.656, "positions_angstrom": {"Ge": [[6.566, 0.01, 8.672], [11.703, 3.424, 14.325], [2.801, 9.56, 13.539], [4.476, 3.613, 2.88], [1.696, 7.694, 7.034], [9.476, 1.076, 1.084], [12.47, 14.574, 14.404], [9.443, 1.942, 8.075], [4.311, 14.204, 5.509], [2.787, 12.677, 12.253], [0.004, 11.626, 13.86], [12.873, 9.805, 1.422], [1.95, 7.728, 10.747], [7.058, 1.051, 10.899], [9.789, 1.276, 4.715], [2.284, 4.805, 9.039], [4.658, 6.541, 0.246], [6.662, 0.961, 3.154], [4.55, 5.599, 11.624], [1.203, 2.722, 3.265], [3.737, 0.764, 12.581], [2.249, 2.342, 0.567]], "S": [[9.675, 2.493, 14.038], [1.185, 4.098, 1.452], [1.17, 8.27, 12.776], [3.042, 3.065, 4.515], [1.521, 0.834, 2.08], [3.522, 13.752, 14.079], [3.84, 10.738, 11.919], [4.012, 3.945, 10.199], [3.249, 6.165, 7.522], [5.643, 1.915, 12.454], [10.663, 13.848, 0.872], [13.23, 1.93, 0.344], [4.459, 2.582, 0.899], [0.621, 12.288, 11.833], [14.28, 6.954, 6.611], [9.389, 3.01, 6.1], [3.366, 5.38, 13.501], [4.707, 14.575, 3.293], [2.083, 13.965, 5.205], [7.311, 0.517, 1.049], [6.517, 3.149, 3.685], [1.765, 10.864, 0.385], [0.873, 5.799, 10.45], [2.687, 8.604, 5.261], [4.185, 7.618, 10.727], [8.731, 14.471, 7.968], [4.62, 8.769, 14.565], [12.892, 10.286, 13.792], [8.004, 14.597, 4.598], [10.14, 2.352, 2.804], [3.377, 14.222, 10.722], [1.965, 2.099, 13.029], [14.277, 13.428, 0.494], [11.567, 0.104, 5.478], [14.061, 2.783, 4.505]], "Te": [[10.994, 6.789, 14.097], [11.829, 2.033, 9.202], [6.567, 11.799, 1.947], [11.943, 5.182, 1.581], [11.229, 9.01, 8.194], [12.079, 8.567, 10.737], [7.881, 9.556, 5.416], [0.874, 9.873, 4.227], [14.415, 7.841, 2.55], [14.334, 5.62, 4.591], [8.578, 10.641, 8.572], [7.903, 3.228, 9.727], [10.641, 7.683, 4.051], [12.32, 0.079, 11.853], [13.155, 12.002, 2.97], [5.927, 12.071, 8.576], [11.97, 4.808, 12.181], [7.827, 8.588, 10.355], [9.567, 11.697, 5.038], [1.684, 12.52, 7.116], [13.191, 4.119, 8.007], [8.825, 14.133, 11.909], [10.395, 6.37, 7.372], [6.743, 12.339, 12.322], [10.318, 9.059, 1.622], [4.007, 6.178, 2.724], [9.684, 9.165, 12.25], [1.037, 2.93, 7.75], [12.041, 12.023, 11.124], [5.579, 11.912, 5.754], [13.249, 0.29, 3.788], [5.003, 1.457, 7.169], [7.171, 5.972, 0.144], [14.386, 14.102, 8.291], [7.144, 5.652, 12.05], [6.381, 9.296, 3.011], [6.637, 6.337, 4.989], [12.206, 10.68, 5.205], [8.921, 5.62, 3.498], [1.166, 9.421, 8.955], [12.056, 12.593, 8.437], [8.162, 11.171, 14.375], [7.694, 6.207, 7.618]]}}, "notes_on_the_results": {"known_limit": "A later test found that the cells of amorphous Ge₂₂Te₄₃S₃₅ have partly unmixed. On average, Te is 67% of the atoms in a cell's richer half and 22% in the other, where a random mix would give about 51% and 35%. The means over the cells may therefore depend on their size, and needn't be a uniform film's. "}, "run_times": ["melt and quench on a learned NEP in LAMMPS, and an anneal on PET-MAD-S 1.6, 6 runs (100 atoms): 1,112 to 1,171 s each on 4 vCPUs (AMD EPYC).", "r²SCAN+rVV10 relaxation in VASP, 6 runs (100 atoms): 640 to 2,071 s each on 16 vCPUs (AMD EPYC, Intel Xeon).", "r²SCAN response to a field in VASP, with no result: 148 s on 16 vCPUs (AMD EPYC).", "r²SCAN+rVV10 elastic constants in VASP, 6 runs (100 atoms): 865 to 2,095 s each on 16 vCPUs (AMD EPYC, Intel Xeon).", "HSE06 levels in VASP, 4 runs (100 atoms): 163 to 359 s each on 16 vCPUs (AMD EPYC).", "r²SCAN optical spectrum in VASP, 4 runs (100 atoms): 491 to 1,367 s each on 16 vCPUs (AMD EPYC, Intel Xeon).", "r²SCAN response to a field in VASP, 3 runs (100 atoms): 2,900 to 4,279 s each on 16 vCPUs (AMD EPYC, Intel Xeon).", "r²SCAN+rVV10 force constants in VASP, 2 runs (100 atoms): 846 to 888 s each on 16 vCPUs (AMD EPYC)."]}